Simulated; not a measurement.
{"material": "PtSn₂ on InGaAs₂(110)", "family": "metallic compounds on III–V and II–VI semiconductors", "design": {"semiconductor": "InGaAs2", "face": "(110)", "contact": "PtSn2"}, "name": "PtSn₂ on InGaAs₂(110)", "semiconductor": "InGaAs2", "semiconductor_face": "(110)", "contact": "PtSn2", "contact_structure": "relaxed from COD 1539835", "contact_space_group": "Fm-3m", "spin": "none, so any magnetic order is left out", "terminating_element": null, "segregated_element": null, "method": "Periodic cells of alternating semiconductor and contact, each with two interfaces and its own orientation of the contact, which takes the strain. The learned potential PET-MAD chose each cell's endings and arrangement. Our DFT code then relaxed all but the semiconductor's middle in r²SCAN (PAW, 480 eV). A barrier joins r²SCAN's Fermi level to the bulk's HSE06 band edges through the electrostatic potential in that middle, with spin–orbit coupling in the valence edge. It and the interface energy are means of the cell's two interfaces. The interface energy is against the bulk semiconductor and the strained contact, whose strain energy is the learned potential's, at the chemical potentials given, which are in the middle of any range that is left free, and against the pure element for any added atoms. That with no reservoir has each cell at the potentials that favour it least, of those that the two crystals allow with the difference between the two mixed elements held as given. A relaxation has settled once its forces are under 0.12 eV/Å and the next step promises under 0.03 eV, or once they are under 0.35 eV/Å and two steps have gained under 0.03 eV.", "check_against_measurements": {"summary": "This method failed its comparison with measurements on such contacts. Against 47 published barriers of cleanly laid contacts on III–V crystals, nearly all pure metals and two on an antimony-covered face, it was 0.30 eV off (root mean square), and 0.19 eV too low on average. The difference between two contacts on one crystal was 0.22 eV off, which is worse than the 0.17 eV of predicting none, though the difference between two semiconductors under one metal did beat that. These compounds, the ordered alloys and interface energies are unchecked. So these values are this method's, and aren't known to be a real contact's.", "properties": {}}, "notes": ["arsenic's chemical potential is against its layers as r²SCAN relaxed them, which lie much further apart than in grey arsenic", "every interface is clean and at 0 K; the search lets the outer 3 to 4 Å of each crystal mix, which for a reactive metal can take up most or all of the contact, as that may be only 11 Å thick", "the search is short and can miss the lowest arrangement, and the barriers have no image lowering or band bending", "the k-mesh is shifted to leave out the zone's centre, so states at a band's very edge aren't sampled; a negative barrier means that the Fermi level lies in the band, and its size is rough", "VASP supplied the band edges' small steps from the k-mesh to the true extrema, and the spin–orbit shift", "the two mixed elements' chemical potentials differ as the energies of formation of InAs and GaAs do, or as nearly as the contact allows", "InGaAs₂ is an ordered crystal, which stands for the alloy with equal parts"], "caution": "Some of these results are doubtful; see the notes after them.", "electron_barrier_eV": 0.03, "hole_barrier_eV": 0.49, "hse06_band_gap_eV": 0.52, "interface_energy_J_per_m2": 0.71, "interface_energy_with_no_reservoir_J_per_m2": 0.81, "values_are": "means over the cells", "cells_without_a_result": 0, "barrier_standard_error_eV": 0.1, "barrier_standard_error_is": "from the 0.14 eV by which such a contact's cells usually scatter", "chemical_potentials_against_the_elements_eV": {"In": -0.36, "Ga": -0.49, "As": -0.36, "Pt": -0.78, "Sn": -0.39}, "cells": [{"contact_face": "(111)", "contact_strains_percent": [4.7, 3.4], "area_angstrom2": 98.4, "formula": "As51Ga24In30Pt20Sn40", "electron_barrier_eV": 0.05, "hole_barrier_eV": 0.47, "interface_energy_J_per_m2": 0.72, "k_mesh": [4, 2, 1], "largest_force_eV_per_angstrom": 0.086, "relaxation_settled": true, "thickest_mixed_layer_angstrom": 0.0, "contact_atoms": 60, "contact_atoms_over_3.6_angstrom_from_the_semiconductors": 42, "structure_from_the_learned_potential": {"lattice_angstrom": [[-8.308, 0.0, 0.0], [-4.154, -11.84, 0.0], [-0.392, -5.57, 42.019]], "species": ["Sn", "Sn", "Sn", "Sn", "Sn", "Pt", "Pt", "Pt", "Pt", "Pt", "Sn", "Sn", "Sn", "Sn", "Sn", "In", "In", "In", "In", "As", "As", "In", "As", "As", "As", "Ga", "Ga", "As", "Ga", "Ga", "As", "As", "As", "In", "As", "In", "As", "In", "In", "Ga", "Ga", "Ga", "Ga", "As", "As", "As", "As", "As", "In", "As", "In", "As", "In", "As", "In", "Ga", "As", "Ga", "As", "Ga", "As", "Ga", "As", "As", "In", "As", "In", "As", "In", "As", "In", "Ga", "As", "Ga", "As", "Ga", "As", "Ga", "As", "As", "In", "As", "In", "As", "In", "As", "In", "Ga", "As", "Ga", "As", "Ga", "As", "Ga", "As", "As", "As", "As", "As", "In", "In", "In", "In", "Ga", "Ga", "Ga", "Ga", "As", "As", "As", "As", "As", "As", "As", "In", "As", "In", "In", "In", "In", "Sn", "Sn", "Sn", "Sn", "Sn", "Pt", "Pt", "Pt", "Pt", "Pt", "Sn", "Sn", "Sn", "Sn", "Sn", "Sn", "Sn", "Sn", "Sn", "Sn", "Pt", "Pt", "Pt", "Pt", "Pt", "Sn", "Sn", "Sn", "Sn", "Sn", "Sn", "Sn", "Sn", "Sn", "Sn", "Pt", "Pt", "Pt", "Pt", "Pt", "Sn", "Sn", "Sn", "Sn", "Sn"], "cartesian_positions_angstrom": [[-7.41, -6.027, -17.444], [-7.374, -1.447, -17.437], [-7.028, -10.839, -17.47], [-3.214, -3.77, -17.435], [-3.387, -8.594, -17.373], [-1.788, -1.46, -16.78], [-10.143, -6.194, -16.638], [-6.112, -8.348, -16.637], [-10.33, -10.874, -16.454], [-5.979, -3.715, -16.448], [-8.745, -8.573, -15.971], [-4.491, -1.178, -15.911], [-4.571, -6.146, -15.749], [-8.868, -3.833, -15.734], [-4.432, -11.654, -15.141], [-5.756, -9.242, -14.084], [-10.553, -9.714, -13.929], [-9.505, -6.562, -13.891], [-6.117, -3.269, -13.768], [-3.858, -7.34, -13.375], [-4.1, -1.569, -13.307], [-1.864, -2.887, -13.288], [-8.008, -1.455, -13.138], [-6.169, -10.412, -11.635], [-6.267, -4.694, -11.556], [-8.398, -5.957, -11.443], [-4.066, 0.011, -11.405], [-10.308, -10.486, -11.443], [-4.167, -5.996, -11.303], [-8.249, 0.035, -11.246], [-2.131, -4.558, -11.287], [-8.279, -7.288, -9.377], [-4.167, -1.348, -9.339], [-6.231, -2.995, -9.474], [-4.165, -7.331, -9.272], [-6.236, -8.921, -9.446], [-8.295, -1.368, -9.254], [-10.356, -8.847, -9.371], [-2.094, -2.914, -9.253], [-8.282, -5.919, -7.273], [-4.163, 0.006, -7.254], [-4.166, -5.913, -7.239], [-8.302, 0.022, -7.226], [-6.222, -4.529, -7.318], [-6.238, -10.469, -7.309], [-10.38, -10.459, -7.292], [-2.07, -4.581, -7.249], [-8.308, -7.283, -5.193], [-10.385, -8.88, -5.193], [-4.154, -7.283, -5.193], [-6.231, -8.88, -5.193], [-4.154, -1.363, -5.193], [-6.231, -2.96, -5.193], [-8.308, -1.363, -5.193], [-2.077, -2.96, -5.193], [-8.308, -5.92, -3.116], [-10.385, -10.478, -3.116], [-4.154, -5.92, -3.116], [-6.231, -10.478, -3.116], [-4.154, 0.0, -3.116], [-6.231, -4.557, -3.116], [-8.308, 0.0, -3.116], [-2.077, -4.557, -3.116], [-8.308, -7.283, -1.038], [-10.385, -8.88, -1.038], [-4.154, -7.283, -1.038], [-6.231, -8.88, -1.038], [-4.154, -1.363, -1.038], [-6.231, -2.96, -1.038], [-8.308, -1.363, -1.038], [-2.077, -2.96, -1.038], [-8.308, -5.92, 1.038], [-10.385, -10.478, 1.038], [-4.154, -5.92, 1.038], [-6.231, -10.478, 1.038], [-4.154, 0.0, 1.038], [-6.231, -4.557, 1.038], [-8.308, 0.0, 1.038], [-2.077, -4.557, 1.038], [-8.308, -7.283, 3.116], [-10.385, -8.88, 3.116], [-4.154, -7.283, 3.116], [-6.231, -8.88, 3.116], [-4.154, -1.363, 3.116], [-6.231, -2.96, 3.116], [-8.308, -1.363, 3.116], [-2.077, -2.96, 3.116], [-8.308, -5.92, 5.193], [-10.385, -10.478, 5.193], [-4.154, -5.92, 5.193], [-6.231, -10.478, 5.193], [-4.154, 0.0, 5.193], [-6.231, -4.557, 5.193], [-8.308, 0.0, 5.193], [-2.077, -4.557, 5.193], [-8.344, -1.427, 7.189], [-4.156, -7.304, 7.214], [-4.132, -1.395, 7.233], [-8.302, -7.274, 7.285], [-10.377, -8.859, 7.239], [-6.236, -2.956, 7.292], [-6.233, -8.919, 7.349], [-2.089, -3.048, 7.358], [-4.135, -5.878, 9.196], [-8.334, -0.12, 9.236], [-4.117, -0.027, 9.261], [-8.362, -5.858, 9.33], [-10.408, -10.549, 9.293], [-6.22, -4.587, 9.357], [-6.191, -10.524, 9.496], [-2.111, -4.456, 9.591], [-8.239, -1.686, 11.236], [-4.36, -7.217, 11.212], [-8.293, -7.435, 11.251], [-10.552, -8.707, 11.221], [-4.314, -1.254, 11.394], [-6.095, -3.416, 11.701], [-6.252, -9.076, 11.758], [-2.267, -2.914, 12.058], [-6.564, 0.168, 12.215], [-3.717, -5.394, 13.122], [-3.501, 0.058, 13.809], [-7.865, -6.77, 13.824], [-3.476, -9.358, 13.928], [-7.685, -2.214, 14.144], [-6.18, -4.542, 14.308], [-6.335, -9.31, 14.491], [-2.027, -2.13, 14.758], [-10.539, -7.04, 14.82], [-6.185, 0.054, 14.881], [-4.712, -2.391, 15.428], [-9.46, -4.612, 15.513], [-5.006, -6.95, 15.446], [-9.045, -9.341, 15.529], [-0.716, 0.23, 15.582], [-10.531, -7.014, 17.506], [-6.434, -4.584, 17.17], [-2.173, -2.198, 17.502], [-6.292, 0.088, 17.543], [-6.352, -9.324, 17.336], [-9.083, -9.333, 18.287], [-5.014, -6.949, 18.205], [-9.136, -4.616, 18.252], [-4.952, -2.298, 18.218], [-0.782, 0.156, 18.308], [-3.622, -4.624, 19.065], [-7.709, -2.274, 19.112], [-3.548, 0.144, 19.101], [-3.588, -9.338, 19.097], [-7.724, -6.944, 19.081], [-9.115, -9.34, 21.015], [-5.003, -6.959, 20.977], [-9.112, -4.602, 21.008], [-4.989, -2.247, 20.981], [-0.824, 0.133, 21.028], [-3.619, 0.16, 21.833], [-3.602, -9.354, 21.83], [-7.719, -6.955, 21.843], [-3.586, -4.598, 21.823], [-7.747, -2.268, 21.875], [-10.514, -6.998, 22.552], [-6.304, -4.594, 22.804], [-2.223, -2.179, 22.63], [-6.392, 0.086, 22.669], [-6.342, -9.336, 22.745]]}, "structure_relaxed_in_r2scan": {"lattice_angstrom": [[-8.308, 0.0, 0.0], [-4.154, -11.84, 0.0], [-0.408, -5.532, 42.002]], "species": ["Sn", "Sn", "Sn", "Sn", "Sn", "Pt", "Pt", "Pt", "Pt", "Pt", "Sn", "Sn", "Sn", "Sn", "Sn", "In", "In", "In", "In", "As", "As", "In", "As", "As", "As", "Ga", "Ga", "As", "Ga", "Ga", "As", "As", "As", "In", "As", "In", "As", "In", "In", "Ga", "Ga", "Ga", "Ga", "As", "As", "As", "As", "As", "In", "As", "In", "As", "In", "As", "In", "Ga", "As", "Ga", "As", "Ga", "As", "Ga", "As", "As", "In", "As", "In", "As", "In", "As", "In", "Ga", "As", "Ga", "As", "Ga", "As", "Ga", "As", "As", "In", "As", "In", "As", "In", "As", "In", "Ga", "As", "Ga", "As", "Ga", "As", "Ga", "As", "As", "As", "As", "As", "In", "In", "In", "In", "Ga", "Ga", "Ga", "Ga", "As", "As", "As", "As", "As", "As", "As", "In", "As", "In", "In", "In", "In", "Sn", "Sn", "Sn", "Sn", "Sn", "Pt", "Pt", "Pt", "Pt", "Pt", "Sn", "Sn", "Sn", "Sn", "Sn", "Sn", "Sn", "Sn", "Sn", "Sn", "Pt", "Pt", "Pt", "Pt", "Pt", "Sn", "Sn", "Sn", "Sn", "Sn", "Sn", "Sn", "Sn", "Sn", "Sn", "Pt", "Pt", "Pt", "Pt", "Pt", "Sn", "Sn", "Sn", "Sn", "Sn"], "cartesian_positions_angstrom": [[-7.386, -6.028, -17.451], [-7.4, -1.438, -17.419], [-7.066, -10.872, -17.461], [-3.216, -3.772, -17.413], [-3.38, -8.599, -17.376], [-1.786, -1.462, -16.74], [-10.116, -6.211, -16.678], [-6.11, -8.356, -16.67], [-10.317, -10.878, -16.476], [-6.017, -3.672, -16.452], [-8.737, -8.594, -15.998], [-4.526, -1.203, -15.884], [-4.548, -6.155, -15.755], [-8.862, -3.886, -15.746], [-4.401, -11.608, -15.136], [-5.815, -9.202, -14.076], [-10.564, -9.713, -13.934], [-9.445, -6.614, -13.9], [-6.138, -3.286, -13.765], [-3.848, -7.369, -13.386], [-4.12, -1.591, -13.277], [-1.858, -2.899, -13.327], [-8.014, -1.448, -13.137], [-6.182, -10.408, -11.612], [-6.268, -4.69, -11.537], [-8.409, -5.972, -11.47], [-4.072, 0.022, -11.404], [-10.311, -10.468, -11.432], [-4.153, -5.976, -11.325], [-8.255, 0.047, -11.255], [-2.128, -4.541, -11.298], [-8.28, -7.269, -9.359], [-4.172, -1.332, -9.33], [-6.222, -2.99, -9.483], [-4.164, -7.319, -9.279], [-6.242, -8.908, -9.441], [-8.292, -1.369, -9.258], [-10.35, -8.831, -9.368], [-2.101, -2.907, -9.268], [-8.281, -5.913, -7.274], [-4.166, 0.014, -7.255], [-4.165, -5.912, -7.248], [-8.304, 0.02, -7.233], [-6.221, -4.522, -7.318], [-6.238, -10.466, -7.306], [-10.385, -10.454, -7.291], [-2.071, -4.572, -7.253], [-8.308, -7.283, -5.193], [-10.385, -8.88, -5.193], [-4.154, -7.283, -5.193], [-6.231, -8.88, -5.193], [-4.154, -1.363, -5.193], [-6.231, -2.96, -5.193], [-8.308, -1.363, -5.193], [-2.077, -2.96, -5.193], [-8.308, -5.92, -3.116], [-10.385, -10.478, -3.116], [-4.154, -5.92, -3.116], [-6.231, -10.478, -3.116], [-4.154, 0.0, -3.116], [-6.231, -4.557, -3.116], [-8.308, 0.0, -3.116], [-2.077, -4.557, -3.116], [-8.308, -7.283, -1.038], [-10.385, -8.88, -1.038], [-4.154, -7.283, -1.038], [-6.231, -8.88, -1.038], [-4.154, -1.363, -1.038], [-6.231, -2.96, -1.038], [-8.308, -1.363, -1.038], [-2.077, -2.96, -1.038], [-8.308, -5.92, 1.038], [-10.385, -10.478, 1.038], [-4.154, -5.92, 1.038], [-6.231, -10.478, 1.038], [-4.154, 0.0, 1.038], [-6.231, -4.557, 1.038], [-8.308, 0.0, 1.038], [-2.077, -4.557, 1.038], [-8.308, -7.283, 3.116], [-10.385, -8.88, 3.116], [-4.154, -7.283, 3.116], [-6.231, -8.88, 3.116], [-4.154, -1.363, 3.116], [-6.231, -2.96, 3.116], [-8.308, -1.363, 3.116], [-2.077, -2.96, 3.116], [-8.308, -5.92, 5.193], [-10.385, -10.478, 5.193], [-4.154, -5.92, 5.193], [-6.231, -10.478, 5.193], [-4.154, 0.0, 5.193], [-6.231, -4.557, 5.193], [-8.308, 0.0, 5.193], [-2.077, -4.557, 5.193], [-8.344, -1.422, 7.172], [-4.166, -7.305, 7.209], [-4.138, -1.396, 7.231], [-8.3, -7.275, 7.274], [-10.38, -8.854, 7.235], [-6.241, -2.956, 7.3], [-6.239, -8.923, 7.355], [-2.088, -3.042, 7.353], [-4.129, -5.876, 9.196], [-8.333, -0.115, 9.223], [-4.139, -0.027, 9.273], [-8.374, -5.871, 9.333], [-10.416, -10.527, 9.273], [-6.231, -4.587, 9.356], [-6.201, -10.532, 9.482], [-2.105, -4.456, 9.562], [-8.272, -1.682, 11.189], [-4.355, -7.221, 11.196], [-8.284, -7.448, 11.255], [-10.557, -8.746, 11.266], [-4.329, -1.28, 11.4], [-6.126, -3.431, 11.73], [-6.231, -9.094, 11.768], [-2.262, -2.922, 12.063], [-6.602, 0.126, 12.277], [-3.726, -5.392, 13.127], [-3.505, 0.061, 13.824], [-7.81, -6.8, 13.833], [-3.495, -9.39, 13.953], [-7.66, -2.259, 14.201], [-6.141, -4.55, 14.35], [-6.326, -9.269, 14.51], [-2.013, -2.128, 14.799], [-10.524, -7.056, 14.804], [-6.184, -0.002, 14.932], [-4.692, -2.378, 15.462], [-9.456, -4.63, 15.511], [-4.98, -6.93, 15.466], [-9.057, -9.364, 15.531], [-0.719, 0.226, 15.579], [-10.531, -7.036, 17.495], [-6.418, -4.58, 17.187], [-2.157, -2.208, 17.519], [-6.295, 0.081, 17.563], [-6.372, -9.325, 17.315], [-9.085, -9.331, 18.293], [-5.042, -6.947, 18.205], [-9.132, -4.642, 18.241], [-4.914, -2.287, 18.24], [-0.815, 0.176, 18.308], [-3.617, -4.633, 19.071], [-7.702, -2.269, 19.112], [-3.566, 0.142, 19.112], [-3.606, -9.324, 19.106], [-7.724, -6.938, 19.104], [-9.122, -9.342, 21.02], [-5.015, -6.953, 20.973], [-9.117, -4.614, 20.999], [-4.973, -2.254, 20.987], [-0.814, 0.128, 21.022], [-3.604, 0.164, 21.826], [-3.602, -9.369, 21.837], [-7.708, -6.938, 21.859], [-3.604, -4.625, 21.821], [-7.752, -2.262, 21.856], [-10.513, -6.998, 22.565], [-6.311, -4.561, 22.787], [-2.216, -2.18, 22.623], [-6.393, 0.069, 22.652], [-6.35, -9.301, 22.757]]}}, {"contact_face": "(110)", "contact_strains_percent": [5.5, 4.7], "area_angstrom2": 98.4, "formula": "As52Ga24In28Pt21Sn39", "electron_barrier_eV": 0.02, "hole_barrier_eV": 0.5, "interface_energy_J_per_m2": 0.71, "k_mesh": [4, 2, 1], "largest_force_eV_per_angstrom": 0.055, "relaxation_settled": true, "thickest_mixed_layer_angstrom": 0.7, "contact_atoms": 60, "contact_atoms_over_3.6_angstrom_from_the_semiconductors": 41, "structure_from_the_learned_potential": {"lattice_angstrom": [[8.308, 0.0, 0.0], [0.0, 11.84, 0.0], [-2.149, -4.084, 41.91]], "species": ["Sn", "Sn", "Sn", "Sn", "Pt", "Pt", "Sn", "Pt", "Sn", "Sn", "Pt", "Sn", "Pt", "Sn", "Pt", "Sn", "In", "In", "As", "As", "In", "In", "As", "As", "In", "Ga", "As", "Ga", "As", "As", "Ga", "As", "Ga", "As", "As", "As", "As", "In", "In", "In", "In", "Ga", "Ga", "Ga", "Ga", "As", "As", "As", "As", "As", "In", "As", "In", "As", "In", "As", "In", "Ga", "As", "Ga", "As", "Ga", "As", "Ga", "As", "As", "In", "As", "In", "As", "In", "As", "In", "Ga", "As", "Ga", "As", "Ga", "As", "Ga", "As", "As", "In", "As", "In", "As", "In", "As", "In", "Ga", "As", "Ga", "As", "Ga", "As", "Ga", "As", "As", "As", "As", "As", "In", "In", "In", "In", "Ga", "Ga", "As", "Ga", "As", "Ga", "As", "As", "As", "In", "As", "In", "As", "As", "Sn", "In", "Sn", "Pt", "Pt", "Sn", "Sn", "Pt", "Sn", "Sn", "Sn", "Sn", "Sn", "Pt", "Pt", "Pt", "Sn", "Sn", "Pt", "Pt", "Pt", "Sn", "Sn", "Sn", "Sn", "Sn", "Sn", "Pt", "Pt", "Pt", "Sn", "Sn", "Sn", "Sn", "Sn", "Sn", "Pt", "Pt", "Pt", "Sn", "Sn", "Sn", "Sn", "Sn", "Sn"], "cartesian_positions_angstrom": [[2.341, 7.39, -18.044], [7.862, 11.514, -17.85], [5.193, 3.58, -17.766], [5.24, 9.613, -17.787], [2.554, 4.61, -17.877], [7.985, 8.484, -17.822], [8.153, 5.418, -17.684], [5.227, 0.75, -17.741], [2.295, 1.846, -17.585], [1.356, 9.671, -16.094], [3.71, 8.356, -15.912], [6.434, 7.43, -15.776], [6.527, 4.675, -15.686], [6.804, 1.699, -15.676], [1.011, 0.521, -15.608], [3.837, 5.66, -15.672], [3.794, 11.676, -15.604], [1.663, 2.525, -13.869], [-0.002, 4.677, -13.767], [0.326, 10.691, -13.598], [6.515, 9.06, -13.492], [2.416, 8.824, -13.438], [3.809, 4.274, -13.39], [4.372, 10.558, -13.285], [6.184, 3.141, -13.264], [8.207, 5.86, -11.543], [6.172, 7.266, -11.535], [4.064, 5.86, -11.441], [2.121, 1.438, -11.452], [2.011, 7.227, -11.453], [0.139, 11.85, -11.339], [6.323, 1.351, -11.375], [4.189, 11.932, -11.279], [0.005, 4.596, -9.383], [8.295, 10.428, -9.34], [4.185, 4.563, -9.333], [4.157, 10.466, -9.306], [6.207, 8.827, -9.399], [2.081, 8.86, -9.37], [2.08, 3.009, -9.359], [6.272, 2.977, -9.312], [0.007, 5.927, -7.276], [0.002, 11.832, -7.269], [4.165, 5.926, -7.259], [4.143, 11.843, -7.248], [2.07, 1.377, -7.292], [6.238, 7.288, -7.277], [2.088, 7.283, -7.276], [6.232, 1.354, -7.261], [0.0, 10.478, -5.193], [6.231, 8.88, -5.193], [0.0, 4.557, -5.193], [6.231, 2.96, -5.193], [4.154, 10.478, -5.193], [2.077, 8.88, -5.193], [4.154, 4.557, -5.193], [2.077, 2.96, -5.193], [0.0, 0.0, -3.116], [6.231, 7.283, -3.116], [0.0, 5.92, -3.116], [6.231, 1.363, -3.116], [4.154, 0.0, -3.116], [2.077, 7.283, -3.116], [4.154, 5.92, -3.116], [2.077, 1.363, -3.116], [0.0, 10.478, -1.038], [6.231, 8.88, -1.038], [0.0, 4.557, -1.038], [6.231, 2.96, -1.038], [4.154, 10.478, -1.038], [2.077, 8.88, -1.038], [4.154, 4.557, -1.038], [2.077, 2.96, -1.038], [0.0, 0.0, 1.038], [6.231, 7.283, 1.038], [0.0, 5.92, 1.038], [6.231, 1.363, 1.038], [4.154, 0.0, 1.038], [2.077, 7.283, 1.038], [4.154, 5.92, 1.038], [2.077, 1.363, 1.038], [0.0, 10.478, 3.116], [6.231, 8.88, 3.116], [0.0, 4.557, 3.116], [6.231, 2.96, 3.116], [4.154, 10.478, 3.116], [2.077, 8.88, 3.116], [4.154, 4.557, 3.116], [2.077, 2.96, 3.116], [0.0, 0.0, 5.193], [6.231, 7.283, 5.193], [0.0, 5.92, 5.193], [6.231, 1.363, 5.193], [4.154, 0.0, 5.193], [2.077, 7.283, 5.193], [4.154, 5.92, 5.193], [2.077, 1.363, 5.193], [4.128, 10.424, 7.218], [0.012, 10.503, 7.263], [4.129, 4.552, 7.269], [0.041, 4.53, 7.259], [6.231, 3.024, 7.229], [6.25, 8.875, 7.28], [2.038, 8.826, 7.302], [2.097, 2.912, 7.341], [4.089, 11.925, 9.138], [0.061, 12.01, 9.23], [6.206, 7.125, 9.274], [4.082, 5.832, 9.386], [6.197, 1.414, 9.29], [8.288, 5.77, 9.399], [2.037, 7.223, 9.404], [2.124, 1.505, 9.6], [0.094, 10.51, 11.134], [6.398, 8.806, 11.193], [4.341, 10.568, 11.225], [2.206, 8.949, 11.418], [8.162, 4.406, 11.583], [4.124, 4.766, 11.689], [5.936, 2.547, 11.671], [2.727, 2.067, 12.356], [6.38, 5.762, 13.08], [1.882, 4.518, 13.076], [4.859, 0.438, 13.121], [7.404, 11.229, 13.482], [1.362, 7.206, 13.488], [7.109, 8.331, 13.783], [4.646, 9.532, 13.864], [0.386, 3.486, 15.143], [3.031, 11.885, 15.19], [3.251, 5.257, 15.277], [5.941, 1.729, 15.294], [5.995, 4.495, 15.465], [3.085, 8.108, 15.565], [0.351, 0.636, 15.499], [0.579, 9.448, 15.607], [5.752, 7.226, 15.849], [7.305, 8.506, 17.687], [1.798, 4.44, 17.56], [4.458, 0.628, 17.512], [7.148, 11.404, 17.561], [1.66, 7.256, 17.695], [4.495, 3.475, 17.595], [4.414, 9.558, 17.57], [7.432, 5.35, 17.647], [1.748, 1.658, 17.597], [3.08, 8.442, 19.792], [5.894, 4.483, 19.793], [0.342, 0.55, 19.734], [3.069, 11.4, 19.726], [5.818, 7.455, 19.754], [0.318, 3.439, 19.811], [0.423, 9.502, 19.797], [3.203, 5.512, 19.81], [5.929, 1.563, 19.755], [7.231, 8.5, 21.979], [1.735, 4.527, 21.92], [4.539, 0.512, 21.96], [7.236, 11.354, 21.904], [1.618, 7.513, 22.02], [4.462, 3.402, 21.967], [4.508, 9.491, 21.942], [7.293, 5.564, 21.933], [1.857, 1.521, 21.892]]}, "structure_relaxed_in_r2scan": {"lattice_angstrom": [[8.308, 0.0, 0.0], [0.0, 11.84, 0.0], [-2.135, -4.09, 41.897]], "species": ["Sn", "Sn", "Sn", "Sn", "Pt", "Pt", "Sn", "Pt", "Sn", "Sn", "Pt", "Sn", "Pt", "Sn", "Pt", "Sn", "In", "In", "As", "As", "In", "In", "As", "As", "In", "Ga", "As", "Ga", "As", "As", "Ga", "As", "Ga", "As", "As", "As", "As", "In", "In", "In", "In", "Ga", "Ga", "Ga", "Ga", "As", "As", "As", "As", "As", "In", "As", "In", "As", "In", "As", "In", "Ga", "As", "Ga", "As", "Ga", "As", "Ga", "As", "As", "In", "As", "In", "As", "In", "As", "In", "Ga", "As", "Ga", "As", "Ga", "As", "Ga", "As", "As", "In", "As", "In", "As", "In", "As", "In", "Ga", "As", "Ga", "As", "Ga", "As", "Ga", "As", "As", "As", "As", "As", "In", "In", "In", "In", "Ga", "Ga", "As", "Ga", "As", "Ga", "As", "As", "As", "In", "As", "In", "As", "As", "Sn", "In", "Sn", "Pt", "Pt", "Sn", "Sn", "Pt", "Sn", "Sn", "Sn", "Sn", "Sn", "Pt", "Pt", "Pt", "Sn", "Sn", "Pt", "Pt", "Pt", "Sn", "Sn", "Sn", "Sn", "Sn", "Sn", "Pt", "Pt", "Pt", "Sn", "Sn", "Sn", "Sn", "Sn", "Sn", "Pt", "Pt", "Pt", "Sn", "Sn", "Sn", "Sn", "Sn", "Sn"], "cartesian_positions_angstrom": [[2.375, 7.39, -18.055], [7.856, 11.517, -17.842], [5.196, 3.568, -17.787], [5.211, 9.635, -17.773], [2.555, 4.606, -17.888], [8.0, 8.421, -17.824], [8.146, 5.445, -17.733], [5.221, 0.737, -17.736], [2.305, 1.845, -17.613], [1.337, 9.677, -16.096], [3.695, 8.332, -15.907], [6.416, 7.421, -15.792], [6.559, 4.66, -15.746], [6.846, 1.742, -15.718], [1.037, 0.549, -15.63], [3.859, 5.625, -15.66], [3.772, 11.716, -15.579], [1.631, 2.539, -13.869], [-0.034, 4.688, -13.745], [0.35, 10.678, -13.568], [6.54, 9.06, -13.499], [2.41, 8.805, -13.446], [3.762, 4.285, -13.352], [4.377, 10.543, -13.289], [6.14, 3.155, -13.289], [8.208, 5.859, -11.546], [6.172, 7.273, -11.535], [4.059, 5.87, -11.437], [2.118, 1.437, -11.451], [2.002, 7.231, -11.434], [0.139, 11.85, -11.334], [6.318, 1.352, -11.392], [4.184, 11.927, -11.29], [0.005, 4.601, -9.376], [8.287, 10.434, -9.329], [4.184, 4.565, -9.328], [4.16, 10.472, -9.302], [6.205, 8.823, -9.403], [2.079, 8.876, -9.372], [2.079, 3.01, -9.365], [6.273, 2.973, -9.323], [0.006, 5.927, -7.277], [0.001, 11.835, -7.268], [4.165, 5.926, -7.261], [4.144, 11.844, -7.251], [2.07, 1.377, -7.294], [6.238, 7.288, -7.275], [2.087, 7.286, -7.28], [6.231, 1.355, -7.264], [0.0, 10.478, -5.193], [6.231, 8.88, -5.193], [0.0, 4.557, -5.193], [6.231, 2.96, -5.193], [4.154, 10.478, -5.193], [2.077, 8.88, -5.193], [4.154, 4.557, -5.193], [2.077, 2.96, -5.193], [0.0, 0.0, -3.116], [6.231, 7.283, -3.116], [0.0, 5.92, -3.116], [6.231, 1.363, -3.116], [4.154, 0.0, -3.116], [2.077, 7.283, -3.116], [4.154, 5.92, -3.116], [2.077, 1.363, -3.116], [0.0, 10.478, -1.038], [6.231, 8.88, -1.038], [0.0, 4.557, -1.038], [6.231, 2.96, -1.038], [4.154, 10.478, -1.038], [2.077, 8.88, -1.038], [4.154, 4.557, -1.038], [2.077, 2.96, -1.038], [0.0, 0.0, 1.038], [6.231, 7.283, 1.038], [0.0, 5.92, 1.038], [6.231, 1.363, 1.038], [4.154, 0.0, 1.038], [2.077, 7.283, 1.038], [4.154, 5.92, 1.038], [2.077, 1.363, 1.038], [0.0, 10.478, 3.116], [6.231, 8.88, 3.116], [0.0, 4.557, 3.116], [6.231, 2.96, 3.116], [4.154, 10.478, 3.116], [2.077, 8.88, 3.116], [4.154, 4.557, 3.116], [2.077, 2.96, 3.116], [0.0, 0.0, 5.193], [6.231, 7.283, 5.193], [0.0, 5.92, 5.193], [6.231, 1.363, 5.193], [4.154, 0.0, 5.193], [2.077, 7.283, 5.193], [4.154, 5.92, 5.193], [2.077, 1.363, 5.193], [4.121, 10.419, 7.216], [0.006, 10.502, 7.261], [4.12, 4.548, 7.259], [0.036, 4.524, 7.256], [6.223, 3.016, 7.237], [6.245, 8.877, 7.282], [2.03, 8.821, 7.308], [2.093, 2.901, 7.345], [4.088, 11.914, 9.144], [0.052, 11.994, 9.246], [6.192, 7.111, 9.254], [4.073, 5.806, 9.4], [6.19, 1.397, 9.294], [8.272, 5.744, 9.414], [2.023, 7.205, 9.389], [2.119, 1.498, 9.598], [0.076, 10.478, 11.149], [6.365, 8.788, 11.184], [4.315, 10.546, 11.242], [2.2, 8.908, 11.416], [8.159, 4.381, 11.592], [4.117, 4.764, 11.692], [5.916, 2.552, 11.679], [2.723, 2.057, 12.407], [6.389, 5.756, 13.078], [1.9, 4.532, 13.1], [4.851, 0.44, 13.174], [7.392, 11.251, 13.481], [1.386, 7.218, 13.517], [7.141, 8.316, 13.776], [4.706, 9.541, 13.855], [0.395, 3.485, 15.14], [3.025, 11.822, 15.235], [3.25, 5.294, 15.288], [5.943, 1.744, 15.3], [5.99, 4.492, 15.48], [3.1, 8.195, 15.556], [0.338, 0.645, 15.492], [0.552, 9.487, 15.599], [5.76, 7.227, 15.857], [7.28, 8.549, 17.694], [1.812, 4.487, 17.578], [4.445, 0.686, 17.543], [7.147, 11.438, 17.558], [1.678, 7.295, 17.667], [4.492, 3.497, 17.608], [4.463, 9.604, 17.558], [7.443, 5.362, 17.64], [1.751, 1.7, 17.567], [3.1, 8.462, 19.796], [5.908, 4.492, 19.798], [0.358, 0.558, 19.71], [3.064, 11.374, 19.712], [5.821, 7.442, 19.734], [0.33, 3.44, 19.804], [0.429, 9.494, 19.8], [3.238, 5.569, 19.795], [5.946, 1.599, 19.762], [7.232, 8.476, 21.958], [1.747, 4.581, 21.879], [4.546, 0.51, 21.916], [7.248, 11.35, 21.885], [1.62, 7.526, 22.029], [4.448, 3.418, 21.956], [4.533, 9.49, 21.946], [7.307, 5.575, 21.948], [1.871, 1.508, 21.872]]}}], "notes_on_the_results": {"notes": ["at electron barriers under 0.17 eV the Fermi level is inside r²SCAN's own conduction band, whose electrons may hold the barrier up", "the search could add or remove atoms at the chemical potentials given, as if from a reservoir, and the interface energy includes what that gained; had the two crystals been their only source, with pure elements left over or the alloy's proportions shifted, the same cells would give 0.81 J/m², or less if those elements reacted in turn", "the calculated gap is 0.2 to 0.4 eV narrower than the measured one"]}, "run_times": ["structure search with the learned potential PET-MAD, 2 runs (164 to 165 atoms): 609 to 901 s each on 16 vCPUs (AMD EPYC).", "r²SCAN relaxation in our DFT code, 2 runs (164 to 165 atoms): 123 to 143 s each on 60 vCPUs (AMD EPYC, Intel Xeon).", "r²SCAN single point in our DFT code (165 atoms): 594 s on 60 vCPUs (Intel Xeon).", "r²SCAN single point in our DFT code (164 atoms): 243 s on 60 vCPUs (AMD EPYC)."]}